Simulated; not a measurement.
{"formula": "TlMo6O17", "space_group": "P-3m1", "property": "surface energy and work function", "of": {"face": "(1 0 -1 1)", "terminations": ["O, with O (out of 4 O) at 0.87 Å, Mo at 1.77 Å, 3 O (out of 4 O) at 2.36 Å, Mo at 2.63 Å, 2 O at 3.10 Å and Mo at 3.49 Å beneath it as cut", "O, with O (out of 4 O) at 0.87 Å, O at 1.66 Å, Mo at 1.77 Å, 3 O (out of 4 O) at 2.36 Å, Mo at 2.63 Å, 2 O at 3.10 Å and Mo at 3.49 Å beneath it as cut"]}, "method": {"name": "r²SCAN on a slab", "program": "dft", "known_error": "In our r²SCAN tests, work functions were 0.2 eV too low on average and up to 0.7 (37 faces of 16 crystals), and five elements' mean surface energies within 21% of measurement; compounds' are untested."}, "notes": ["The surface stress is rough: in our test on one face of a metal, it went from 0.8 to 1.9 N/m with the mesh and the thickness.", "The cut isn't flat, but goes round some atoms.", "The cut breaks 6.1 Mo–O (1.87 to 2.11 Å) and 4.9 Tl–O (2.98 to 3.21 Å) bonds per nm², for the two new faces together.", "The slab's two sides differ, so its energy and stress are their means, and any pair of numbers is in the order of the terminations.", "The slab's atoms weren't shaken in DFT, so any distortion that orders the orbitals at the face may have been missed. In our tests with a U on six faces whose ions have a choice of orbitals, shaking lowered two surface energies, by 12 and 23%.", "The slab is bare and stoichiometric. A learned potential (PET-OMat) chose its cut and starting positions, from which r²SCAN relaxed it, with its middle held. A reconstruction may have been missed, and no other thickness was tried.", "The values leave out spin–orbit coupling."], "caution": "Some of these results are doubtful; see the notes after them.", "structure": {"cell": {"a": 5.543, "c": 14.039}, "sites": [["Tl", "1a", 0, 0, 0], ["Mo", "2c", 0, 0, 0.2866], ["Mo", "2d", "1/3", "2/3", 0.1414], ["Mo", "2d", "1/3", "2/3", 0.569], ["O", "2d", "1/3", "2/3", 0.0184], ["O", "3f", 0.5, 0, 0.5], ["O", "6i", 0.1587, 0.8413, 0.1827], ["O", "6i", 0.1637, 0.8363, 0.6535]], "relaxed_in": "r²SCAN", "starting_structure": "a calculated one from the Materials Project", "slab": {"atoms": 72, "thickness_A": 13.6, "surface_cell": {"a": 5.54, "b": 15.09, "gamma": 79.4}}}, "values": {"mean_surface_energy_J_per_m2": 0.81, "work_function_eV": [5.72, 6.51], "mean_tensile_surface_stress_averaged_over_directions_N_per_m": 0.4, "outer_atoms_move_out_from_slab_middle_A": [{"O": 0.07}, {"O": 0.06}]}, "ground_state": {"method": "r²SCAN", "program": "dft", "energy_above_hull_meV_per_atom": 0, "magnetic_order": "none"}, "notes_on_the_results": {"notes": ["In r²SCAN+U (U = 2.7 eV on Mo) the crystal is a metal. Here it's relaxed and cut without the U, which our slabs keep only for closed shells, or for magnets with a clear gap. The slab's d or f electrons may still have settled in other orbitals than the crystal's, which isn't checked directly.", "Another cut of this face gives 0.87 J/m², as the mean of its two sides.", "The remaining notes are on the crystal's structure and ground state.", "The ground state's Fermi level lies about 0.9 eV above a gap of about 1.5 eV, with 3 electrons between them for every 24 atoms."]}, "run_times": {"this_property": ["The learned potential PET-OMat, first guess at the structure, which DFT may not use (24 atoms): 24 s on 4 vCPUs (Intel Xeon).", "The learned potential PET-OMat, screening and relaxations of candidate slabs, 4 runs: from 2.5 min (at most 112 atoms, 1 face) to 8.8 min (at most 112 atoms, 10 faces) on 16 vCPUs, summing to 21 min.", "r²SCAN relaxation in a fixed cell (48 atoms, 28 k-points, cell with vacuum, 6 steps): 28 s on 16 vCPUs (Intel Xeon 6975P-C).", "r²SCAN single point (48 atoms, 60 k-points, cell with vacuum): 1.8 min on 4 vCPUs (AMD EPYC 9R45).", "r²SCAN single point (48 atoms, 300 k-points): 1.9 min on 16 vCPUs (Intel Xeon).", "r²SCAN relaxation in a fixed cell, 3 runs (72 atoms, 21 k-points, cell with vacuum): from 3.9 min (8 steps) to 6.5 min (9 steps) on 16 vCPUs (Intel Xeon), summing to 17 min.", "r²SCAN single point, 5 runs: from 34 s (24 atoms, 680 k-points) to 5.7 min (72 atoms, 40 k-points, cell with vacuum) on 16 vCPUs, summing to 15 min.", "Together these used 15 vCPU-hours.", "These runs were for 4 cuts of its faces together."]}}